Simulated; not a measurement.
{"material": "amorphous As₁₆Se₈₄", "family": "selector and phase-change alloys", "design": {"base": "Se", "second": "As", "second_percent": 16, "third": null, "third_percent": 0, "fourth": null, "fourth_percent": 0}, "nominal_atomic_percent": {"As": 16.0, "Se": 84.0}, "method": "One cell of this glass, which learned potentials quenched from the melt and DFT then relaxed. One cell's values scatter about the glass's. The melts were cooled under a load, which was chosen to bring six trial glasses near their measured densities. So fast a quench leaves more disorder than a real glass has, and the composition may really crystallise or unmix. VASP then calculated the cells in r²SCAN+rVV10 at one k-point, without spin. A cell counts as relaxed if no force is over 0.15 eV/Å. A learned potential proposes how the ions follow a strain or a field, and directions in which it slides are pinned. That can leave one cell's modulus a fifth too high. The moduli are Voigt's averages, an upper bound. Neighbours are counted within 0.4 Å of the sum of their covalent radii but not across four-membered rings, and their means are over the atoms. The mean bond length averages each kind of bond's median. The formation energy is from the elements' crystals and molecules, whose runs had their own cutoff and k-meshes, with no correction. The electrons' responses are plain r²SCAN's. The spectrum is of independent electrons on a finer mesh, with the empty bands raised by HSE06's shift. Tauc's line is fitted where α is 100,000 to 400,000 per cm. The index is at 1550 nm, from that spectrum alone. The index leaves out the defects' absorption, below the Tauc gap or under 0.25 eV in r²SCAN. A nearly gapless cell's index can be a fifth from the others'.", "check_against_measurements": {"summary": "Against measurements on chalcogenide films and glasses, this method's mean error, and its root-mean-square error in a change, were: density 3% low and 4% (32 cases, and 1 with no value); Young's modulus 14% low and 20% (32 cases); index 7% high and 11% (18 cases); dielectric constant κ 4% high and 24% (8 cases, and 2 with no value); Tauc gap 22% low and 29% (27 cases). Over amorphous materials of all sorts, they were 1% high and 2% for 50 bond lengths, and 1% high and 13% for 53 coordination numbers. Between like materials the Tauc gap did no better than predicting no change. There were too few cases to judge dielectric constant κ. No formation energy or thermal conductivity was compared.", "properties": {"density": {"bar": "met", "least_change_taken_as_resolved": "10%"}, "Young's modulus": {"bar": "missed, with an error in a change of 20%, against a bar of 13% and 44% for predicting no change", "least_change_taken_as_resolved": "22%"}, "refractive index": {"bar": "missed, with an error in a change of 11%, against a bar of 3.5% and 22% for predicting no change", "least_change_taken_as_resolved": "13%"}, "mean bond length": {"bar": "missed, with an error in a change of 2.7% among films, against a bar of 2% and 22% for predicting no change", "least_change_taken_as_resolved": "4%"}, "mean coordination number": {"bar": "missed, with an error in a change of 13% (15% among films), against a bar of 10% and 69% for predicting no change", "least_change_taken_as_resolved": "17%"}}, "failed": {"Tauc gap, between like materials": "an error in a change of 29%, against a bar of 9% and 24% for predicting no change"}}, "atoms_in_the_cell": {"As": 16, "Se": 84}, "density_g_per_cm3": 4.288, "youngs_modulus_gpa": 13.985, "mean_coordination": 2.16, "mean_bond_length_angstrom": 2.395, "formation_energy_ev_per_atom": 0.052, "static_dielectric_constant": 10.318, "refractive_index": 2.822, "tauc_gap_ev": 1.408, "bulk_modulus_gpa": 11.748, "shear_modulus_gpa": 5.372, "electronic_dielectric_constant": 7.84, "hse06_gap_between_levels_at_gamma_ev": 1.11, "failures": [], "structure_from_the_learned_potential": {"cubic_cell_side_angstrom": 14.425, "positions_angstrom": {"As": [[7.154, 13.215, 11.085], [9.692, 14.331, 9.04], [6.553, 5.071, 14.38], [7.831, 6.135, 11.392], [9.533, 8.252, 8.47], [3.542, 5.086, 12.969], [13.147, 4.58, 6.031], [4.335, 2.964, 5.286], [11.901, 5.518, 2.24], [14.355, 0.224, 4.801], [1.648, 8.71, 9.445], [1.412, 12.982, 11.574], [6.049, 6.156, 8.359], [2.661, 10.878, 6.598], [8.096, 9.507, 5.722], [1.95, 14.132, 0.709]], "Se": [[0.78, 5.385, 3.605], [1.792, 6.018, 14.349], [1.455, 0.549, 12.923], [5.103, 1.776, 12.754], [4.256, 4.636, 3.521], [12.805, 8.964, 2.066], [1.495, 11.776, 0.322], [11.958, 2.69, 6.966], [3.646, 3.006, 14.234], [1.235, 10.933, 8.54], [10.791, 10.174, 2.089], [0.287, 1.325, 6.889], [8.724, 12.277, 3.5], [10.688, 4.144, 0.634], [13.814, 8.417, 6.328], [0.161, 8.915, 12.56], [13.728, 12.357, 5.345], [8.196, 5.365, 9.062], [6.875, 0.992, 4.539], [0.144, 5.024, 11.406], [2.806, 8.894, 2.391], [11.833, 13.548, 8.111], [3.388, 11.049, 1.589], [2.343, 9.219, 11.699], [7.303, 8.172, 1.566], [0.666, 3.388, 5.318], [8.474, 14.322, 14.404], [2.922, 8.491, 6.351], [13.323, 10.429, 11.288], [0.781, 0.061, 9.793], [11.561, 4.175, 10.007], [3.842, 8.359, 8.51], [3.242, 0.18, 7.217], [7.141, 10.111, 0.248], [5.095, 3.926, 8.41], [6.827, 0.856, 10.045], [2.39, 4.505, 10.911], [9.041, 1.214, 3.763], [13.556, 12.553, 12.253], [6.071, 9.881, 4.49], [7.395, 9.299, 8.007], [11.214, 5.544, 11.946], [8.469, 6.581, 0.297], [8.541, 7.176, 5.362], [6.5, 12.227, 4.241], [6.404, 13.682, 0.782], [9.399, 8.855, 10.798], [11.431, 7.793, 11.377], [5.298, 13.469, 7.13], [10.577, 0.805, 11.105], [11.09, 10.12, 7.946], [9.833, 12.018, 5.552], [7.422, 3.94, 12.489], [7.043, 3.229, 1.404], [9.788, 3.64, 6.48], [14.287, 0.525, 1.62], [3.869, 7.321, 1.118], [11.143, 1.87, 1.017], [13.056, 7.284, 8.27], [2.957, 0.865, 9.483], [14.375, 5.396, 7.932], [3.122, 4.117, 7.078], [4.859, 13.98, 13.399], [6.937, 0.683, 7.034], [9.786, 12.483, 13.639], [2.995, 1.862, 3.566], [9.669, 3.48, 4.17], [12.643, 7.153, 0.601], [5.718, 9.918, 11.157], [13.818, 4.095, 2.256], [2.215, 14.107, 4.133], [6.619, 4.53, 3.309], [9.685, 2.808, 10.22], [11.167, 14.071, 5.953], [6.469, 6.223, 5.833], [11.75, 9.407, 5.802], [11.37, 12.155, 0.901], [8.929, 12.196, 9.707], [12.981, 1.156, 14.148], [1.107, 10.969, 4.727], [5.128, 10.201, 13.468], [0.021, 4.364, 13.627], [5.647, 6.891, 11.191], [5.193, 12.048, 10.26]]}}, "structure_relaxed_by_dft": {"cubic_cell_side_angstrom": 14.476, "positions_angstrom": {"As": [[7.283, 13.483, 11.134], [9.932, 0.053, 9.04], [6.422, 5.182, 0.055], [7.849, 6.204, 11.496], [9.453, 8.621, 8.765], [3.584, 5.258, 12.951], [13.183, 4.619, 6.153], [4.302, 2.753, 5.299], [11.819, 5.349, 1.96], [0.026, 14.383, 4.876], [1.796, 8.976, 9.205], [1.482, 13.205, 11.478], [6.041, 5.495, 8.76], [3.078, 10.735, 6.17], [8.179, 9.243, 5.838], [1.825, 14.167, 0.707]], "Se": [[0.681, 5.486, 3.023], [2.038, 6.422, 14.416], [1.378, 0.591, 12.963], [5.027, 1.884, 12.907], [4.074, 4.586, 3.706], [12.726, 8.789, 1.983], [1.629, 11.815, 0.104], [11.861, 2.866, 7.182], [3.558, 3.241, 14.327], [2.317, 11.216, 8.371], [10.802, 10.083, 1.989], [0.495, 1.407, 6.705], [9.065, 12.603, 3.308], [10.512, 3.916, 0.489], [13.807, 8.561, 7.068], [0.211, 9.051, 12.254], [14.112, 12.251, 5.999], [8.358, 5.305, 9.246], [7.022, 1.266, 4.532], [0.003, 5.375, 12.223], [2.64, 9.064, 2.438], [11.995, 13.694, 8.071], [3.412, 11.085, 1.501], [2.446, 9.351, 11.5], [7.339, 8.292, 1.568], [0.411, 3.233, 5.12], [8.423, 14.298, 0.114], [2.893, 8.294, 6.172], [13.53, 10.514, 10.838], [1.16, 0.442, 9.743], [11.415, 4.409, 10.236], [3.77, 7.934, 8.306], [3.618, 14.462, 7.192], [7.232, 10.171, 0.196], [4.501, 3.441, 8.891], [6.84, 1.108, 10.229], [2.015, 4.766, 11.154], [9.199, 1.305, 3.726], [13.632, 12.636, 11.855], [6.363, 9.992, 4.457], [7.263, 9.423, 8.035], [10.957, 5.783, 12.168], [8.396, 6.597, 0.304], [8.075, 6.799, 5.685], [7.095, 12.244, 4.567], [6.296, 13.795, 0.924], [9.245, 9.137, 11.112], [11.288, 8.034, 11.51], [5.769, 13.561, 7.201], [10.743, 0.798, 11.217], [10.816, 10.447, 7.948], [11.001, 12.301, 4.624], [7.188, 4.088, 12.517], [6.911, 3.37, 1.553], [9.786, 3.735, 6.468], [14.115, 0.246, 1.644], [3.768, 7.34, 1.355], [10.986, 1.667, 1.029], [13.229, 6.946, 8.733], [3.486, 0.754, 9.51], [0.118, 5.196, 8.009], [3.058, 3.896, 7.12], [4.784, 14.133, 13.601], [7.161, 0.949, 6.919], [9.632, 12.464, 13.601], [2.926, 1.648, 3.614], [9.828, 3.58, 4.144], [12.442, 7.063, 0.393], [5.814, 10.18, 11.11], [13.903, 4.005, 1.857], [2.363, 13.89, 4.166], [6.404, 4.794, 3.322], [9.694, 2.802, 10.511], [11.369, 14.335, 5.887], [5.955, 6.208, 6.399], [11.702, 9.086, 6.23], [11.359, 12.019, 0.621], [8.817, 12.47, 9.466], [12.746, 0.726, 14.228], [1.011, 10.843, 4.778], [5.207, 10.106, 13.422], [13.986, 3.672, 13.691], [5.634, 6.942, 10.615], [5.247, 12.337, 10.425]]}}, "run_times": ["melt and quench on a learned NEP in LAMMPS, and an anneal on PET-MAD-S 1.6, 6 runs (100 atoms): 691 to 1,151 s each on 4 vCPUs (AMD EPYC, Intel Xeon).", "r²SCAN+rVV10 relaxation in VASP, 6 runs (100 atoms): 718 to 1,478 s each on 16 vCPUs (AMD EPYC, Intel Xeon).", "r²SCAN response to a field in VASP, with no result, 2 runs: 77 to 5,073 s each on 16 vCPUs (AMD EPYC).", "r²SCAN+rVV10 elastic constants in VASP, 6 runs (100 atoms): 667 to 1,544 s each on 16 vCPUs (AMD EPYC).", "HSE06 levels in VASP, 4 runs (100 atoms): 198 to 293 s each on 16 vCPUs (AMD EPYC).", "r²SCAN optical spectrum in VASP, 4 runs (100 atoms): 544 to 752 s each on 16 vCPUs (AMD EPYC).", "r²SCAN response to a field in VASP, 2 runs (100 atoms): 1,274 to 1,619 s each on 16 vCPUs (AMD EPYC, Intel Xeon).", "r²SCAN+rVV10 force constants in VASP, 2 runs (100 atoms): 526 to 732 s each on 16 vCPUs (AMD EPYC, Intel Xeon)."]}